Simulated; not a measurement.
{"formula": "TmFe4B", "space_group": "P6/mmm", "property": "optical response and colour of a metal", "method": {"name": "r²SCAN", "program": "our DFT code", "known_error": "In our tests on 21 metals, its reflectance near 633 nm missed the measured one by 4 percentage points in the median, but by 19 to 28 in copper, TiN and AuAl₂, and in an earlier test by 38 in VN."}, "notes": ["The spectrum is that of independent particles, without local fields or spin–orbit coupling. The free electrons' damping isn't calculated, but taken as 0.1 eV. The transitions between bands are smeared by 0.1 eV, and their lifetimes, which would smooth peaks and dips, are left out.", "A reflectance is a flat surface's at normal incidence, and the colour is that of its mirror reflection in daylight. They and ε are means over polarisations. The film is free-standing and has that mean ε, and the sunlight is AM1.5G. The sphere is far smaller than the wavelength, and a value for a range is a mean over photon energy.", "These are the figures of the magnetic order that is given, and can change much with that order. The plasma energy and colour can be far off if the moments are false. The 4f electrons of Tm are held in the core, so every transition from or to them is missing.", "The lowest plasmon is taken as the first energy at which ε₁ rises through zero with an ε₂ under 2, or under 5 if that zero is sharp. The strongest peak of energy loss can lie far higher. Over 8 eV ε₁ often grazes zero, so the plasmon can be many eV wide, and another zero could have counted. Its energy hasn't been tested against measurement.", "The remaining notes are on the crystal's structure and ground state.", "Tm is calculated as trivalent, with its 4f electrons held in the core, so their moment and levels are left out. Its PAW file is pslibrary's, regenerated with an added f projector that was set by agreement with VASP.", "r²SCAN puts the magnetic metals Cr, Fe and Co too low in energy beside many of their compounds, so one that has been made can seem unstable, most of all where that element is among its competing phases.", "r²SCAN can give a metal moments that are too large, or that the real one lacks, and can choose the wrong order."], "values": {"unscreened_plasma_energy_of_free_electrons_eV": 3.43, "least_unscreened_plasma_energy_over_polarisations_eV": 2.77, "polarisation_of_plasmon_and_onset": "along c", "lowest_plasmon_eV": 9.3, "interband_onset_eV": null, "reflectance_percent": {"450 nm": 54, "550 nm": 57, "633 nm": 59, "650 nm": 59}, "permittivity_at_633_nm": {"ε1": -3.3, "ε2": 23}, "interband_ε2": {"0.5 eV": 61, "0.75 eV": 42, "1 eV": 39, "1.25 eV": 35, "1.5 eV": 29, "2 eV": 22, "3 eV": 14, "5 eV": 6.8}, "plasmonic_quality_−ε1/ε2_at_633_nm": 0.14, "colour_CIELAB": {"L*": 80, "a*": 1, "b*": 3, "C*": 3}, "sunlight_absorbed_by_an_opaque_piece_percent": 40, "daylight_through_a_10_nm_film_percent": 22, "width_of_hyperbolic_range_eV": 0.0, "absorption_of_a_small_sphere_in_water_um2_per_um3": {"400 to 700 nm": 15, "700 to 1350 nm": 4.4}, "mean_interband_ε2_from_800_to_2500_nm": 39}, "structure": {"cell": {"a": 5.026, "c": 7.032}, "sites": [["Tm", "1a", 0, 0, 0], ["Tm", "1b", 0, 0, 0.5], ["Fe", "2c", "1/3", "2/3", 0], ["Fe", "6i", 0.5, 0, 0.285], ["B", "2d", "1/3", "2/3", 0.5]], "relaxed_in": "r²SCAN", "starting_structure": "a calculated one from the Materials Project"}, "ground_state": {"method": "r²SCAN", "program": "our DFT code", "energy_above_hull_meV_per_atom": 21, "magnetic_order_without_4f_moments": "ferromagnetic"}, "notes_on_the_results": {"notes": ["The free electrons' plasma energy is 3.43 eV (2.8 across c and 4.5 along c). The plasmon is given for light polarised along c, where the crystal conducts best. That polarisation's ε₁ first rises through zero at 1.17 eV, but with an ε₂ of 31 that is too damped to count as a plasmon. The lowest zero that is sharp, or has little loss, is the plasmon at 9.30 eV.", "For light polarised along c, the ε₂ of the transitions between bands is already over 1 at 0.3 eV, the lowest energy that is looked at, so no onset is given. A clear window, in which it stays under 1 just above the plasmon, is looked for only where the plasmon lies under 5 eV.", "At 633 nm, depending on the polarisation, it reflects 58% across c and 61% along c, a contrast of 3 points.", "The absorption of a small sphere of it in water has no strong, clear peak between 0.5 and 5 eV, but rises to 73 μm² per μm³ by 5 eV. The sphere's plasmon needs ε₁ near −3.5 and a small ε₂.", "From 0.56 eV to 1.17 eV, ε₁ is negative for one polarisation and positive for another, and that is the widest of several such stretches. But to count as hyperbolic it has to be larger in size than ε₂ in both, and no such range is 0.05 eV wide. Within that stretch it comes nearest at 0.96 eV, where ε is 12 + 43i across c and −9.9 + 36i along c."]}, "run_times": {"this_property": ["Our DFT code, r²SCAN single point with independent-particle optics (12 atoms, 700 k-points, 99 empty bands, spin-polarised): 20 min on 16 vCPUs (AMD EPYC)."]}}